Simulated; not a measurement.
{"formula": "SrIn4Sn4", "space_group": "P4_2/nmc", "property": "Bader charges", "method": {"name": "r²SCAN, with Bader's analysis of the density", "program": "our DFT code", "known_error": "In our tests on over 100 crystals, our DFT code's and VASP's mean charges of an element differed by 0.01 e in the median, and by about 0.3 e at most, in perchlorates, where our DFT code's match a calculation with all the electrons."}, "notes": ["A Bader charge is not an oxidation state: in a salt it's usually smaller, and in an alloy it also counts how the atoms share the space.", "Our own script averages the atoms' charges, and gives any maximum of the density on a bond between two like atoms of a non-metal or metalloid to those atoms.", "Electrons between the atoms, as in an electride, count as an atom's unless the density has a maximum there.", "The values leave out spin–orbit coupling.", "The remaining notes are on the crystal's structure and ground state.", "r²SCAN puts grey tin, the reference for Sn, about 0.1 eV per atom too far below white tin, the metal (against the real difference in Mehl et al., arXiv:2010.07168). So a metal's formation energy can be about 0.1 eV too high for each Sn atom, as our fit to measured intermetallics also finds, with a wide scatter. That changes its energy above the hull only where elemental Sn is a competing phase."], "structure": {"origin_choice": 2, "cell": {"a": 6.772, "c": 11.666}, "sites": [["Sr", "2a", 0.75, 0.25, 0.75], ["In", "8g", 0.25, 0.0402, 0.6947], ["Sn", "8g", 0.25, 0.5222, 0.9624]], "relaxed_in": "r²SCAN", "starting_structure": "a calculated one from the Alexandria database"}, "values": {"mean_charges_e": {"Sr": 1.43, "In": -0.13, "Sn": -0.23}, "mean_basin_volumes_Å3": {"Sr": 23.3, "In": 27.7, "Sn": 33.4}}, "ground_state": {"method": "r²SCAN", "program": "our DFT code", "energy_above_hull_meV_per_atom": 131, "magnetic_order": "none"}, "run_times": {"this_property": ["Our DFT code, r²SCAN single point with Bader charges (18 atoms, 192 k-points): 11 s on 16 vCPUs (AMD EPYC)."]}}